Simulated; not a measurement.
{"formula": "AlSiAsS", "space_group": "P3m1", "property": "Raman spectrum", "method": {"name": "harmonic modes at Γ, from force constants by displacements in r²SCAN+rVV10, and Born charges and Raman tensors by perturbation theory in r²SCAN, with Placzek's formula for a powder's areas at 532 nm and 300 K, off resonance", "program": "The DFT code, with our own scripts for the modes, their symmetries and their areas", "known_error": "In our tests on 40 insulators, half of 110 measured Raman lines were met within 1.4%, and nine in ten within 7%; the line of largest area was the one that is measured strongest in 8 of 10 crystals (whose spectra we took from memory), and no efficiency was set against a measured one."}, "notes": ["Strongest means of largest area. Widths aren't calculated, and a narrow line may stand taller.", "Only a few kinds of bond are examined in naming a mode's motion, so it may also stretch others.", "Stability away from Γ wasn't calculated.", "The remaining notes are on the crystal's structure and ground state.", "The gap in r²SCAN+rVV10 is typically 20 to 30% too narrow, by our tests."], "caution": "Some of these results are doubtful; see the notes after them.", "structure": {"cell": {"a": 3.641, "c": 7.882}, "sites": [["Al", "1a", 0, 0, 0], ["Si", "1a", 0, 0, 0.3082], ["As", "1b", "1/3", "2/3", 0.4474], ["S", "1c", "2/3", "1/3", 0.8759]], "relaxed_in": "r²SCAN+rVV10", "starting_structure": "a calculated one from the Alexandria database"}, "values": {"lines_allowed_by_symmetry": 6, "strongest_line_cm-1": 183, "strongest_line_percent_of_area": 58, "strongest_line_efficiency_1e-9_per_cm_per_sr": 2400, "total_efficiency_1e-9_per_cm_per_sr": 4100, "lines": [{"frequency_cm-1": 85, "symmetry": "E", "area_percent_of_strongest": 26, "kinetic_energy_and_motion": "S 35%, Al 28%, As 28%"}, {"frequency_cm-1": 183, "symmetry": "A1", "area_percent_of_strongest": 100, "kinetic_energy_and_motion": "S 49%, As 38%"}, {"frequency_cm-1": 374, "symmetry": "A1", "area_percent_of_strongest": 4, "kinetic_energy_and_motion": "Si 32%, Al 31%, S 26%"}, {"frequency_cm-1": 375, "symmetry": "E", "area_percent_of_strongest": 9, "kinetic_energy_and_motion": "Al 55%, S 44%; stretches Al–S"}, {"frequency_cm-1": 384, "symmetry": "E", "area_percent_of_strongest": 15, "kinetic_energy_and_motion": "Si 74%, As 26%; stretches Si–As"}, {"frequency_cm-1": 509, "symmetry": "A1", "area_percent_of_strongest": 19, "kinetic_energy_and_motion": "Si 50%, Al 41%"}], "optical_modes_by_where_symmetry_allows_them": {"Raman and infrared": "3A1 + 3E"}, "mean_electronic_permittivity": 7.09}, "ground_state": {"method": "r²SCAN+rVV10", "program": "dft", "energy_above_hull_meV_per_atom": 102, "magnetic_order": "none"}, "notes_on_the_results": {"notes": ["In the vibration at 183 cm⁻¹, with the largest move of an atom taken as 0.1 Å, the first-order changes of length include +0.02 Å for Al–S (2.32 Å long), +0.02 Å for Si–As (2.37 Å long) and +0.07 Å for Al–Si (2.43 Å long).", "With a least direct gap of only 2.33 eV in r²SCAN+rVV10, the Raman strengths are rough, and in our test a gap of 1.2 eV gave ZnO the wrong strongest line. They grow fast as a gap narrows, so any error in the gap shows in them, and a laser of 2.33 eV that is near the real gap, or above it, gives other strengths, by resonance.", "Polar modes are given at their transverse frequencies, with only the Raman area that is scattered within about 15 cm⁻¹ of those. Their longitudinal and oblique waves scatter at other frequencies, up to 515 cm⁻¹, and are left out of the lines, the total and the shares."]}, "run_times": {"this_property": ["r²SCAN+rVV10 finite-difference Γ-point phonons with their ground state (4 atoms, 243 k-points): 20 s on 16 vCPUs (Intel Xeon).", "r²SCAN DFPT permittivity and Born charges with their ground state (4 atoms, 243 k-points, further k-points of its own for the field's response): 28 s on 4 vCPUs (AMD EPYC).", "r²SCAN DFPT Raman tensors and χ⁽²⁾ with their ground state (4 atoms, 147 k-points, 605-point k-mesh for the density and further k-points of its own for the field's response): 70 s on 16 vCPUs (Intel Xeon).", "Together these used 26 vCPU-minutes."]}}